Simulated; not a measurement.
{"formula": "Y3AlO6", "space_group": "Cmc2_1", "property": "point defect", "of": {"defect": "O vacancy", "site": ["O", "8b", 0.1605, 0.0157, 0.2738]}, "method": {"name": "DD-RSH-CAM supercell at one k-point, with the atoms held where r²SCAN left them after a search in PBEsol, and corrected for its size", "program": "VASP 6.6.1, with our DFT code for the band gap and the permittivities, and pydefect 0.10.1 for the correction", "known_error": "Seven anion vacancies' levels were 0.2 eV from measured ones on average."}, "notes": ["A charge more negative than −2 would be unusual for this defect, and isn't counted.", "Each charge's spin was chosen at a k-point that splits degenerate levels, and in PBEsol unless another came close there, so a higher one may be the true one.", "The remaining notes are on the crystal's structure and ground state.", "The gap in r²SCAN is typically 20 to 30% too narrow, by our tests."], "caution": "Some of these results are doubtful; see the notes after them.", "values": {"host_band_gap_eV": 7.52, "stable_charges": [2, 1, 0, -1, -2], "further_charges_may_be_stable": true, "transition_levels": [{"charges": "+2/+1", "above_valence_band_eV": 4.45, "below_conduction_band_eV": 3.07}, {"charges": "+1/0", "above_valence_band_eV": 5.39, "below_conduction_band_eV": 2.12}, {"charges": "0/-1", "above_valence_band_eV": 6.73, "below_conduction_band_eV": 0.78}, {"charges": "-1/-2", "above_valence_band_eV": 7.05, "below_conduction_band_eV": 0.46}]}, "structure": {"cell": {"a": 8.818, "b": 11.051, "c": 5.355}, "sites": [["Y", "4a", 0, 0.1032, 0], ["Y", "8b", 0.1927, 0.3941, 0.0447], ["Al", "4a", 0, 0.3056, 0.5813], ["O", "4a", 0, 0.2864, 0.2539], ["O", "4a", 0, 0.4548, 0.7065], ["O", "8b", 0.153, 0.238, 0.7453], ["O", "8b", 0.1605, 0.0157, 0.2738]], "relaxed_in": "r²SCAN", "starting_structure": "a calculated one from the Materials Project"}, "ground_state": {"method": "r²SCAN", "program": "our DFT code", "energy_above_hull_meV_per_atom": 15, "magnetic_order": "none"}, "notes_on_the_results": {"notes": ["Charges from +2 to −4 were calculated, in a supercell of 80 atoms whose images lie 10.3 Å apart. There, at one mean-value k-point, away from Γ, VASP relaxed 19 defect structures with PBEsol, and then, with r²SCAN, the best at each charge that the defect held. A relaxation stops, often at its first step in the second functional, once it is predicted to gain under 4 meV more in the first or 8 meV in the second, and that gain is counted. One that runs out of steps may have up to 50 meV left. The size correction (after Kumagai and Oba) uses a static permittivity of 12.8 to 13.7 by axis. Of three sites it is on the one that is lowest at a charge of +2, by 0.73 and 1.00 eV in PBEsol. Its other charges were started only there, and on another site its levels may differ. Of the four sites that O has, only three were calculated.", "VASP then ran DD-RSH-CAM on seven of the defect's structures and on the perfect cell, with the atoms held. Those are the states that were stable in r²SCAN or might become so, and the hybrid hasn't tested any other charge. The valence-band top is the perfect cell's highest level, moved by r²SCAN's step from its k-point to the true top, and the gap of 7.5 eV is DD-RSH-CAM's by our DFT code. DD-RSH-CAM's share of exact exchange falls from 100% at short range to 27% at long range, which is the inverse of the crystal's electronic permittivity, and is half way between at 0.3 Å.", "As the Fermi level rises through the gap, the defect's charge seems to go from +2 to +1, then 0, then −1, then −2, then −3. (+2/+1) lies 4.45 eV above the valence-band top and 3.07 eV below the conduction-band bottom. (+1/0) lies 5.39 eV above the valence-band top and 2.12 eV below the conduction-band bottom. (0/−1) lies 6.73 eV above the valence-band top and 0.78 eV below the conduction-band bottom. (−1/−2) lies 7.05 eV above the valence-band top and 0.46 eV below the conduction-band bottom. (−2/−3) isn't settled, and came out 7.24 eV above the valence-band top and 0.28 eV below the conduction-band bottom.", "Counting from the valence-band top, the study from r²SCAN's energies, in HSE06's gap of 6.1 eV, has (+2/+1) at 3.36 eV; (+1/0) at 4.36 eV; (0/−1) at 5.53 eV; (−1/−2) at 5.85 eV. That puts (+2/+1) 2.71 eV, (+1/0) 1.71 eV, (0/−1) 0.55 eV and (−1/−2) 0.23 eV below HSE06's conduction-band bottom.", "At a charge of +2, its 4 nearest Y (at first 2.18 to 2.28 Å away) move about 0.2 Å outwards. At a charge of +1, with one unpaired electron and 78% of the atoms' spin on four Y, its 4 nearest Y (at first 2.18 to 2.28 Å away) move about 0.1 Å outwards. At a charge of 0, its 4 nearest Y (at first 2.18 to 2.28 Å away) move by under 0.05 Å on average. At a charge of −1, with one unpaired electron and 67% of the atoms' spin on two Y, its 4 nearest Y (at first 2.18 to 2.28 Å away) move by under 0.05 Å on average. At a charge of −2, with two unpaired electrons and 62% of the atoms' spin on three Y, its 4 nearest Y (at first 2.18 to 2.28 Å away) move about 0.05 Å inwards.", "That near the conduction-band bottom, and at so high a charge, (−2/−3) may not lie in the gap at all, given the error of the correction for the cell's size. At a charge of −3 the defect has more electrons than its kind usually holds. The extra electrons may be trapped on the host's atoms beside it, and no run shows whether they would be lower if trapped far away.", "In r²SCAN another spin lay about as low at a charge of −2. The hybrid wasn't run with that spin, so such a charge may be more stable than it seems here.", "In the study in r²SCAN, the last electron at a charge of −1 and −2 is bound hardly more deeply, if at all, than one that traps itself in the perfect crystal, which gains 0.61 eV with its self-interaction avoided. So it may belong or pass to the host, and those charges may not be stable. In our tests on nine oxides of Zn, Cd or main-group metals, DD-RSH-CAM's gap was always wider than the measured one, by 0.7 eV on average. So this gap may be too wide, and levels may lie nearer one edge or both than is given.", "The remaining notes are on the crystal's structure and ground state.", "Learned potentials relaxed some other structures of this formula and put them higher, and DFT didn't calculate them, so one may still be lower."]}, "run_times": {"this_property": ["Our DFT code, r²SCAN DFPT permittivity and Born charges with their ground state (20 atoms, 48 k-points, further k-points of its own for the field's response): 8 s on 16 vCPUs (AMD EPYC).", "Our DFT code, RPA@r²SCAN dielectric matrix at one q-point with its ground state (20 atoms, 2 k-points, 1,088 empty bands, 150 eV screening cutoff): 23 s on 16 vCPUs (Intel Xeon).", "Our DFT code, DD-RSH-CAM single point (20 atoms, 36 k-points): 37 s on 16 vCPUs (AMD EPYC).", "Our DFT code, DD-RSH-CAM's screened stand-in single point with band energies (20 atoms, 36 k-points, bands at 5 k-points): 3.7 min on 16 vCPUs (Intel Xeon).", "Our DFT code, r²SCAN single point (20 atoms, 48 k-points): 19 s on 4 vCPUs (Intel Xeon Platinum 8488C).", "Our DFT code, HSE06 single point with band energies (20 atoms, 36 k-points, bands at 5 k-points): 1.9 min on 16 vCPUs (AMD EPYC).", "Our DFT code, r²SCAN single point with band energies (20 atoms, 90 k-points, bands at 4 k-points): 14 s on 4 vCPUs (AMD EPYC 9R45).", "Our DFT code, r²SCAN DFPT Γ-point phonons, permittivity and Born charges with their ground state (20 atoms, 48 k-points, further k-points of its own for the field's response): 39 s on 16 vCPUs (AMD EPYC).", "pydefect, finite-size charge corrections, 30 runs: 2 to 3 s each on 4 vCPUs, summing to 65 s.", "Its runs, timed or not, include those on the perfect crystal, and the semilocal search for the defect's structures."]}}